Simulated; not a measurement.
{"formula": "AgIn2S4", "space_group": "Fd-3m", "property": "relaxed structure and formation energy", "method": {"name": "r²SCAN", "program": "dft", "known_error": "On compounds other than oxides and halides in our tests, it missed measured formation enthalpies by 0.06 eV per atom and volumes by 1.6% on average. Its competing phases and elements may have used any of our builds. Put on one zero, their energies agreed within 0.13 meV per atom in nine of ten, but about one magnetic run in fifty ended in another state."}, "notes": ["A learned potential took the relaxation's first steps, and DFT finished it. No distortion of lower symmetry was looked for, except any that an order of spins or orbitals brings, so the crystal may be unstable against one.", "The hull is built from a list of measured and predicted phases of these elements, in the same method. Most of those were relaxed by a learned potential and then loosely by DFT, which in a few left the potential's cell as it was.", "In our tests the cohesive energies of 22 transition metals missed by 0.4 eV per atom on average, and a compound carries its elements' errors in proportion.", "The states at the Fermi level are averaged over about 0.1 eV.", "The formation energy is relative to fcc Ag, tetragonal In and orthorhombic S₈.", "Our list of phases has no other structure of this formula, so none was compared."], "structure": {"origin_choice": 2, "cell": {"a": 10.816}, "sites": [["Ag", "8a", 0.125, 0.125, 0.125], ["In", "16d", 0.5, 0.5, 0.5], ["S", "32e", 0.2576, 0.2576, 0.2576]], "relaxed_in": "r²SCAN", "before_relaxation": {"source": "a calculated one from the Alexandria database", "space_group": "Fd-3m", "origin_choice": 2, "cell": {"a": 10.906}, "sites": [["Ag", "8a", 0.125, 0.125, 0.125], ["In", "16d", 0.5, 0.5, 0.5], ["S", "32e", 0.2578, 0.2578, 0.2578]]}}, "values": {"formation_energy_eV_per_atom": -0.513, "energy_above_hull_meV_per_atom": 96, "cohesive_energy_eV_per_atom": 3.3, "band_gap_eV": 0.0, "states_at_fermi_level_per_eV_per_atom": 0.99, "unenhanced_sommerfeld_coefficient_mJ_per_K2_per_mol_of_atoms": 2.34, "density_g_per_cm3": 4.89, "volume_Å3_per_atom": 22.6, "magnetic_order": "none", "dimensions_of_bonding": 3, "is_polar": false, "nearest_neighbours_Å": {"Ag–S": 2.48, "In–S": 2.62}, "neighbours": {"Ag": "4 S at 2.48 Å [AgS₄ tetrahedron]", "In": "6 S at 2.62 Å [InS₆ octahedron, angles 86 to 94°]", "S": "1 Ag at 2.48 Å and 3 In at 2.62 Å"}, "shortest_distances_of_other_pairs_Å": {"In–In": 3.82}, "lowest_mixture_of_other_formulas": [{"formula": "AgIn5S8", "space_group": "F-43m", "share_of_atoms": 0.5, "formation_energy_eV_per_atom": -0.725, "structure_is_from": "the Materials Project"}, {"formula": "AgInS2", "space_group": "I-42d", "share_of_atoms": 0.429, "formation_energy_eV_per_atom": -0.576, "structure_is_from": "the Materials Project"}, {"formula": "S", "share_of_atoms": 0.071}], "energy_above_that_mixture_meV_per_atom": 96}, "notes_on_the_results": {"notes": ["Through its 4 S, Ag shares corners with 12 In. Through its 6 S, In shares edges with 6 In, and corners with 6 Ag.", "No lower state came from starting with parallel or opposed spins."]}, "run_times": {"relaxation_and_ground_state": ["The learned potential PET-MAD, first guess at the structure, which DFT may not use (14 atoms): 10 s on 4 vCPUs (AMD EPYC).", "r²SCAN single point, 8 runs (14 atoms): from 7 s (5×5×5 k-mesh, light settings) to 21 s (5×5×5 k-mesh, spin-polarised, light settings) on 4 vCPUs (AMD EPYC), summing to 1.8 min.", "r²SCAN single point (28 atoms, 64 k-points, spin-polarised, light settings): 11 s on 16 vCPUs (AMD EPYC).", "r²SCAN relaxation (14 atoms, 5×5×5 k-mesh, 3 steps): 8 s on 16 vCPUs (AMD EPYC).", "r²SCAN single point with band energies (14 atoms, 5×5×5 k-mesh, bands at 47 k-points): 7 s on 16 vCPUs (AMD EPYC).", "Together these used 15 vCPU-minutes."]}}